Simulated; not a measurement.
{"formula": "CaMg5", "space_group": "Cmmm", "property": "Bader charges", "method": {"name": "r²SCAN, with Bader's analysis of the density", "program": "our DFT code", "known_error": "In our tests on over 100 crystals, our DFT code's and VASP's mean charges of an element differed by 0.01 e in the median, and by about 0.3 e at most, in perchlorates, where our DFT code's match a calculation with all the electrons."}, "notes": ["Sites are numbered by element in the order of the structure's list, and are given only where an element's atoms differ by 0.05 e or more.", "A Bader charge is not an oxidation state: in a salt it's usually smaller, and in an alloy it also counts how the atoms share the space.", "Our own script averages the atoms' charges, and gives any maximum of the density on a bond between two like atoms of a non-metal or metalloid to those atoms.", "Electrons between the atoms, as in an electride, count as an atom's unless the density has a maximum there."], "values": {"mean_charges_e": {"Ca": 1.19, "Mg": -0.24}, "charges_of_unlike_sites_e": {"Mg1": -0.1, "Mg2": -0.24, "Mg3": -0.3}, "mean_basin_volumes_Å3": {"Ca": 16.7, "Mg": 27.1}}, "structure": {"cell": {"a": 4.832, "b": 12.93, "c": 4.875}, "sites": [["Ca", "2a", 0, 0, 0], ["Mg", "2c", 0.5, 0, 0.5], ["Mg", "4i", 0, 0.3222, 0], ["Mg", "4j", 0, 0.1725, 0.5]], "relaxed_in": "r²SCAN", "starting_structure": "a calculated one from the Alexandria database"}, "ground_state": {"method": "r²SCAN", "program": "our DFT code", "energy_above_hull_meV_per_atom": 57, "magnetic_order": "none"}, "notes_on_the_results": {"notes": ["The remaining notes are on the crystal's structure and ground state.", "Another structure of this formula, one built by analogy with a form of SrMg₅, in space group P6/mmm, lies 12 meV per atom below the crystal."]}, "run_times": {"this_property": ["Our DFT code, r²SCAN single point with Bader charges (6 atoms, 560 k-points): 18 s on 4 vCPUs (Intel Xeon)."]}}